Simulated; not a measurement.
{"formula": "Rb3TlCe3S8", "space_group": "R-3m", "property": "relaxed structure and formation energy", "method": {"name": "r²SCAN+rVV10", "program": "dft", "known_error": "On compounds with a large volume per atom in our tests, it missed measured formation enthalpies by 0.06 eV per atom and volumes by 1.7% on average. Its competing phases and elements may have used any of our builds. Put on one zero, their energies agreed within 0.13 meV per atom in nine of ten, but about one magnetic run in fifty ended in another state."}, "notes": ["A learned potential took the relaxation's first steps, and DFT finished it. No distortion of lower symmetry was looked for, except any that an order of spins or orbitals brings, so the crystal may be unstable against one.", "The values with spin–orbit coupling rest on a further run, with no atom moved and the spins started along c. All the others leave it out.", "The hull is built from a list of measured and predicted phases of these elements, in the same method. Most of those were relaxed by a learned potential and then loosely by DFT, which in a few left the potential's cell as it was.", "Without spin–orbit coupling, which lowers free atoms of Tl, Pb, Bi and Po, the cohesive energy is too high.", "The states at the Fermi level are averaged over about 0.1 eV.", "A label such as S1 counts that element's sites, in the structure's order.", "The formation energy is relative to bcc Rb, hcp Tl, fcc Ce and orthorhombic S₈.", "Our list of phases has no other structure of this formula, so none was compared.", "r²SCAN leaves the 4f electron of trivalent Ce at the Fermi level, which can make an insulator a metal. A partly filled 4f shell has several states in r²SCAN, and a calculation can end in one that is up to 0.1 eV per atom above the lowest.", "r²SCAN+rVV10 can give a metal moments that are too large, or that the real one lacks, and can choose the wrong order.", "The moment on Ce is the spin alone, without the orbital moment, which opposes the spin and is usually larger."], "caution": "Some of these results are doubtful; see the notes after them.", "structure": {"cell": {"a": 8.22, "c": 23.09}, "sites": [["Rb", "9d", 0.5, 0, 0.5], ["Tl", "3a", 0, 0, 0], ["Ce", "9e", 0.5, 0, 0], ["S", "6c", 0, 0, 0.2678], ["S", "18h", 0.1664, 0.8336, 0.6021]], "relaxed_in": "r²SCAN+rVV10", "before_relaxation": {"source": "a calculated one from the Alexandria database", "space_group": "R-3m", "cell": {"a": 8.396, "c": 22.867}, "sites": [["Rb", "9d", 0.5, 0, 0.5], ["Tl", "3a", 0, 0, 0], ["Ce", "9e", 0.5, 0, 0], ["S", "6c", 0, 0, 0.2686], ["S", "18h", 0.1534, 0.8466, 0.6032]]}}, "values": {"formation_energy_eV_per_atom": -1.71, "energy_above_hull_meV_per_atom": 65, "cohesive_energy_eV_per_atom": 4.54, "band_gap_eV": 0.0, "states_at_fermi_level_per_eV_per_atom": 1.07, "unenhanced_sommerfeld_coefficient_mJ_per_K2_per_mol_of_atoms": 2.52, "density_g_per_cm3": 4.19, "volume_Å3_per_atom": 30.03, "magnetic_order": "ferromagnetic", "kind_of_order_is_decided_in_this_method": false, "net_moment_μB_per_formula_unit": 1.84, "formation_energy_with_spin_orbit_eV_per_atom": -1.706, "band_gap_with_spin_orbit_eV": 0.0, "states_at_fermi_level_with_spin_orbit_per_eV_per_atom": 1.06, "dimensions_of_bonding": 3, "is_polar": false, "nearest_neighbours_Å": {"Ce–S": 2.8, "Tl–S": 2.81, "Rb–S": 3.33}, "neighbours": {"Rb": "6 S (2 at 3.33 and 4 at 3.35 Å) [RbS₆ octahedron, angles 76 to 104°]", "Tl": "6 S at 2.81 Å [TlS₆ octahedron, angles 86 to 94°]", "Ce": "6 S (4 at 2.80 and 2 at 2.81 Å) [CeS₆ octahedron, angles 86 to 94°]", "S1": "3 Ce at 2.81 Å and 3 Rb at 3.33 Å", "S2": "2 Ce at 2.80 Å, 1 Tl at 2.81 Å and 2 Rb at 3.35 Å"}, "lowest_mixture_of_other_formulas": [{"formula": "RbCeS2", "space_group": "R-3m", "share_of_atoms": 0.567, "formation_energy_eV_per_atom": -2.128, "structure_is_from": "the Materials Project"}, {"formula": "RbCe2S6", "space_group": "Immm", "share_of_atoms": 0.225, "formation_energy_eV_per_atom": -1.725, "structure_is_by_analogy": true}, {"formula": "RbTlS2", "space_group": "C2/c", "share_of_atoms": 0.133, "formation_energy_eV_per_atom": -0.799, "structure_is_from": "the Materials Project"}, {"formula": "Tl4CeS4", "space_group": "C2/m", "share_of_atoms": 0.075, "formation_energy_eV_per_atom": -1.008, "structure_is_from": "Alexandria"}], "energy_above_that_mixture_meV_per_atom": 65}, "notes_on_the_results": {"notes": ["Through its 6 S, Tl shares edges with 6 Ce. Through its 6 S, Ce shares edges with 2 Tl and 4 Ce. That count leaves out Rb.", "The magnetic order is undecided, since the lowest states are too close to rank with confidence.", "Its Fermi level lies about 0.4 eV above a gap of about 0.7 eV, with 2 electrons between them for every 15 atoms."]}, "run_times": {"relaxation_and_ground_state": ["The learned potential PET-MAD, first guess at the structure, which DFT may not use (15 atoms): 12 s on 4 vCPUs (AMD EPYC).", "r²SCAN+rVV10 single point, 2 runs (15 atoms): 35 s (25 k-points, spin-polarised) and 35 s (108 k-points, light settings) on 4 vCPUs (Intel Xeon).", "r²SCAN+rVV10 single point, 3 runs (spin-polarised): from 20 s (15 atoms, 98 k-points, light settings) to 2.0 min (30 atoms, 108 k-points) on 16 vCPUs (Intel Xeon), summing to 2.8 min.", "r²SCAN+rVV10 relaxation, 3 runs (spin-polarised): from 32 s (15 atoms, 108 k-points, 6 steps) to 90 s (30 atoms, 48 k-points, 4 steps) on 16 vCPUs (Intel Xeon), summing to 3.3 min.", "r²SCAN+rVV10 single point, 4 runs (spin-polarised): from 42 s (15 atoms, 108 k-points, light settings) to 19 min (30 atoms, 54 k-points, light settings) on 16 vCPUs (Intel Xeon), summing to 34 min.", "r²SCAN+rVV10 relaxation, with its SCF unconverged, 2 runs (15 atoms, spin-polarised): 3.8 min (84 k-points) and 4.7 min (108 k-points) on 16 vCPUs (Intel Xeon).", "r²SCAN+rVV10 relaxation, 2 runs (15 atoms, spin-polarised): 15 min (108 k-points, 4 steps) and 16 min (84 k-points, 8 steps) on 32 vCPUs (Intel Xeon).", "r²SCAN+rVV10 single point with band energies (15 atoms, 6×6×6 k-mesh, bands at 157 k-points, spin-polarised): 65 s on 16 vCPUs (Intel Xeon).", "r²SCAN+rVV10 single point with density of states (15 atoms, 48 k-points, 384-point k-mesh for the density of states, spin-polarised): 27 s on 16 vCPUs (Intel Xeon).", "r²SCAN+rVV10+SOC single point with density of states (15 atoms, 48 k-points, 384-point k-mesh for the density of states): 3.4 min on 16 vCPUs (Intel Xeon).", "Together these used 31 vCPU-hours."]}}